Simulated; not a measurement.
{"series": "on bare monoclinic HfO₂(-111): a precursor of Zr dissociates at its bond to NMe₂", "what_changes": "the rest of the precursor", "about": "These values are gathered from the members' own records, and the series may have further members that aren't given here. A pair of members is compared in the methods that have both. The methods disagree on it if two put it in opposite orders, each by more than any stated margin, and it's otherwise too close to tell if one is within that margin. Signs are counted likewise. A percentage is null where the mean size is within the margin. Agreement between methods doesn't show that they're right.", "quantities": [{"quantity": "the adsorption energy, in eV", "methods_and_checks": ["Plane-wave PAW DFT on slabs in the DFT code, with no zero-point terms. A learned potential proposed the structures, r²SCAN+rVV10 converged them, and any other method is a single point on those. This sort of step missed our check against measurements. Against 2 measured activation energies of water's and methanol's sticking on Si(001), with zero-point terms added, r²SCAN+rVV10 was off by 0.45 eV on average (123% of their mean size), and too low in each. On the same structures the error was 0.27 eV (74%) in HSE06-D3(BJ), 0.33 eV (92%) in rev-vdW-DF2, 0.15 eV (40%) in RPBE. An apparent activation energy of sticking is only a rough measure of the saddle's energy from the gas. No precursor was checked. RPBE has no dispersion term, so can put a state that dispersion binds, as it does a large adsorbed molecule, far too high. The methods' agreement is therefore also counted without it."], "members": [{"member": "Zr(NMe₂)₄", "note": "Its own record lists a doubt. Its path starts with one bond already parted, for which no saddle was located.", "r²SCAN+rVV10": -3.87, "HSE06-D3(BJ)": -4.03, "rev-vdW-DF2": -3.16, "RPBE": -0.06, "ωB97M-V": -4.21}, {"member": "ZrCp(NMe₂)₃", "note": "Its own record lists a doubt. ", "r²SCAN+rVV10": -2.91, "HSE06-D3(BJ)": -3.05, "rev-vdW-DF2": -2.19, "RPBE": 1.27, "ωB97M-V": -3.16}], "agreement": {"margin": 0.03, "all methods but RPBE": {"on_each_member's_sign": {"agree": 2, "disagree": 0}, "on_each_pair's_order": {"agree": 1, "disagree": 0}}, "all methods": {"on_each_member's_sign": {"agree": 1, "disagree": 1}, "on_each_pair's_order": {"agree": 1, "disagree": 0}}, "HSE06-D3(BJ) against r²SCAN+rVV10": {"on_each_member's_sign": {"agree": 2, "disagree": 0}, "on_each_pair's_order": {"agree": 1, "disagree": 0}, "mean_difference": -0.15, "mean_absolute_difference_as_percent_of_the_mean_size": 4.4, "mean_absolute_difference_in_changes_between_members_as_percent_of_their_mean_size": 2.1}, "rev-vdW-DF2 against r²SCAN+rVV10": {"on_each_member's_sign": {"agree": 2, "disagree": 0}, "on_each_pair's_order": {"agree": 1, "disagree": 0}, "mean_difference": 0.715, "mean_absolute_difference_as_percent_of_the_mean_size": 21.1, "mean_absolute_difference_in_changes_between_members_as_percent_of_their_mean_size": 1.0}, "ωB97M-V against r²SCAN+rVV10": {"on_each_member's_sign": {"agree": 2, "disagree": 0}, "on_each_pair's_order": {"agree": 1, "disagree": 0}, "mean_difference": -0.295, "mean_absolute_difference_as_percent_of_the_mean_size": 8.7, "mean_absolute_difference_in_changes_between_members_as_percent_of_their_mean_size": 9.4}, "RPBE against r²SCAN+rVV10": {"on_each_member's_sign": {"agree": 1, "disagree": 1}, "on_each_pair's_order": {"agree": 1, "disagree": 0}, "mean_difference": 4.0, "mean_absolute_difference_as_percent_of_the_mean_size": 117.8, "mean_absolute_difference_in_changes_between_members_as_percent_of_their_mean_size": 38.5}}}, {"quantity": "the reaction energy, in eV", "methods_and_checks": ["Plane-wave PAW DFT on slabs in the DFT code, with no zero-point terms. A learned potential proposed the structures, r²SCAN+rVV10 converged them, and any other method is a single point on those. This sort of step missed our check against measurements. Against 2 measured activation energies of water's and methanol's sticking on Si(001), with zero-point terms added, r²SCAN+rVV10 was off by 0.45 eV on average (123% of their mean size), and too low in each. On the same structures the error was 0.27 eV (74%) in HSE06-D3(BJ), 0.33 eV (92%) in rev-vdW-DF2, 0.15 eV (40%) in RPBE. An apparent activation energy of sticking is only a rough measure of the saddle's energy from the gas. No precursor was checked. RPBE has no dispersion term, so can put a state that dispersion binds, as it does a large adsorbed molecule, far too high. The methods' agreement is therefore also counted without it."], "members": [{"member": "Zr(NMe₂)₄", "note": "Its own record lists a doubt.", "r²SCAN+rVV10": -4.21, "HSE06-D3(BJ)": -4.44, "rev-vdW-DF2": -3.5, "RPBE": -0.49, "ωB97M-V": -4.47}, {"member": "ZrCp(NMe₂)₃", "note": "Its own record lists a doubt. ", "r²SCAN+rVV10": -3.69, "HSE06-D3(BJ)": -3.97, "rev-vdW-DF2": -2.92, "RPBE": 0.63, "ωB97M-V": -4.06}], "agreement": {"margin": 0.03, "all methods but RPBE": {"on_each_member's_sign": {"agree": 2, "disagree": 0}, "on_each_pair's_order": {"agree": 1, "disagree": 0}}, "all methods": {"on_each_member's_sign": {"agree": 1, "disagree": 1}, "on_each_pair's_order": {"agree": 1, "disagree": 0}}, "HSE06-D3(BJ) against r²SCAN+rVV10": {"on_each_member's_sign": {"agree": 2, "disagree": 0}, "on_each_pair's_order": {"agree": 1, "disagree": 0}, "mean_difference": -0.255, "mean_absolute_difference_as_percent_of_the_mean_size": 6.5, "mean_absolute_difference_in_changes_between_members_as_percent_of_their_mean_size": 9.6}, "rev-vdW-DF2 against r²SCAN+rVV10": {"on_each_member's_sign": {"agree": 2, "disagree": 0}, "on_each_pair's_order": {"agree": 1, "disagree": 0}, "mean_difference": 0.74, "mean_absolute_difference_as_percent_of_the_mean_size": 18.7, "mean_absolute_difference_in_changes_between_members_as_percent_of_their_mean_size": 11.5}, "ωB97M-V against r²SCAN+rVV10": {"on_each_member's_sign": {"agree": 2, "disagree": 0}, "on_each_pair's_order": {"agree": 1, "disagree": 0}, "mean_difference": -0.315, "mean_absolute_difference_as_percent_of_the_mean_size": 8.0, "mean_absolute_difference_in_changes_between_members_as_percent_of_their_mean_size": 21.2}, "RPBE against r²SCAN+rVV10": {"on_each_member's_sign": {"agree": 1, "disagree": 1}, "on_each_pair's_order": {"agree": 1, "disagree": 0}, "mean_difference": 4.02, "mean_absolute_difference_as_percent_of_the_mean_size": 101.8, "mean_absolute_difference_in_changes_between_members_as_percent_of_their_mean_size": 115.4}}}]}